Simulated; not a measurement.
{"formula": "HgCdTe2", "space_group": "R3m", "property": "a calculation that gave no result", "of": {"calculation": "a switching path"}, "method": {"name": "a switching path, for the crystal as relaxed in r²SCAN+rVV10", "program": "The DFT code for the ground state"}, "notes": ["The remaining notes are on the crystal's structure and ground state.", "With spin–orbit coupling a gap in r²SCAN+rVV10 is usually too narrow, so it needn't be nearer the real one than the gap without."], "caution": "The crystal's structure or ground state is in some doubt; see the notes after the results.", "structure": {"cell": {"a": 4.615, "c": 22.558}, "sites": [["Hg", "3a", 0, 0, 0], ["Cd", "3a", 0, 0, 0.4997], ["Te", "3a", 0, 0, 0.1255], ["Te", "3a", 0, 0, 0.6249]], "relaxed_in": "r²SCAN+rVV10", "starting_structure": "a calculated one from the Materials Project"}, "ground_state": {"method": "r²SCAN+rVV10", "program": "dft", "energy_above_hull_meV_per_atom": 4, "magnetic_order": "none"}, "notes_on_the_results": {"notes": ["The polarisation would be the change from a reference, a non-polar structure halfway to the reversed crystal, and each one that DFT was given couldn't be relaxed, or changed too far as it relaxed. The search found only far references, which take a large shear, or a shift of over 1.2 Å for some atom or 0.56 Å as a root mean square. A real crystal may well not switch by so long a route.", "The remaining notes are on the crystal's structure and ground state.", "In r²SCAN+rVV10, a gap as narrow as this crystal's is often half the real one, or less."]}, "run_times": {"this_calculation": ["r²SCAN+rVV10 relaxation (4 atoms, 147 k-points, 12 steps): 21 s on 4 vCPUs (AMD EPYC).", "r²SCAN+rVV10 relaxation, 2 runs (4 atoms, 5 steps): 11 s (360 k-points) and 12 s (1,944 k-points) on 16 vCPUs (AMD EPYC).", "Together these used 7.5 vCPU-minutes."]}}